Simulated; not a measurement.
{"formula": "Lu3Ga5O12", "space_group": "Ia-3d", "property": "phonon spectrum", "method": {"name": "harmonic phonons by finite displacements in r²SCAN", "program": "The DFT code for the forces and phonopy 4.13 for the interpolation, with our own scripts for the force constants and sums", "known_error": "In our tests of r²SCAN on insulators without moments, the highest optical frequency at Γ, without any longitudinal shift, was typically 1.3% from the measured one (91 crystals) and the entropy at 298 K 1.2% (62), with nine in ten within about 6 and 4%, but one soft polar mode was 30% too low."}, "notes": ["The force constants are from frozen waves at 3 distinct wavevectors, on a superlattice that is at least 21 Å across.", "The LO–TO splitting is from Born charges and ε∞ found by perturbation theory with r²SCAN.", "The sums over the modes are given whether or not the crystal survives to each temperature, and leave out anharmonicity and thermal expansion.", "An instability between the calculated wavevectors could be missed, as could a weak one to a uniform strain.", "The Debye temperature is that of a Debye spectrum with the same mean frequency, and can lie far from the usual one, which rests on the sound waves.", "The dispersion's lines are in the reciprocal axes of the conventional cell, and run from Γ up to the wave that doubles the primitive cell. A point with * is interpolated, which is least sure for the lowest branches, and can make a real mode imaginary. At ζ = 0 the longitudinal modes have their shift for that direction. Only the lowest and the highest modes are listed, and … stands for the rest.", "The remaining notes are on the crystal's structure and ground state.", "The gap in r²SCAN is typically 20 to 30% too narrow, by our tests."], "values": {"has_imaginary_modes": false, "highest_frequency_cm-1": 764, "optical_frequencies_at_gamma_cm-1": [81, 81, 81, 89, 89, 89, 93, 93, 93, 96, 96, 96, 99, 99, 99, 103, 103, 103, 108, 108, 111, 111, 111, 112, 116, 119, 119, 119, 136, 136, 136, 136, 136, 141, 141, 141, 141, 141, 141, 143, 143, 143, 161, 161, 161, 162, 162, 163, 163, 163, 175, 175, 175, 180, 180, 180, 189, 189, 189, 196, 196, 196, 212, 217, 217, 217, 220, 225, 225, 225, 225, 225, 234, 234, 234, 236, 236, 236, 253, 253, 255, 255, 255, 255, 255, 255, 263, 265, 266, 266, 266, 272, 272, 281, 281, 281, 287, 287, 287, 297, 297, 300, 300, 300, 301, 301, 301, 309, 315, 315, 315, 318, 322, 322, 322, 325, 325, 325, 332, 332, 334, 334, 334, 346, 346, 346, 347, 353, 353, 355, 369, 369, 369, 373, 373, 373, 375, 375, 375, 392, 392, 392, 394, 398, 398, 401, 401, 401, 411, 411, 411, 415, 415, 415, 419, 419, 419, 432, 432, 444, 465, 465, 465, 481, 481, 487, 487, 487, 487, 487, 487, 488, 488, 493, 493, 493, 501, 501, 501, 510, 510, 516, 516, 516, 524, 524, 524, 535, 564, 588, 588, 588, 601, 601, 601, 610, 610, 610, 613, 613, 613, 623, 623, 623, 637, 637, 637, 654, 654, 654, 654, 669, 669, 669, 678, 678, 678, 695, 695, 704, 704, 704, 714, 714, 736, 736, 736, 738, 738, 738, 740, 755, 758, 761, 763, 763, 763], "frequencies_at_zone_boundary_cm-1": {"N": [59, 59, 62, 62, 83, 83, 85, 85, 92, 92, 94, 94, 94, 94, 97, 97, 102, 102, 106, 106, 106, 106, 112, 112, 113, 113, 120, 120, 124, 124, 124, 124, 127, 127, 127, 127, 134, 134, 141, 141, 141, 141, 144, 144, 148, 148, 153, 153, 160, 160, 164, 164, 170, 170, 173, 173, 177, 177, 185, 185, 196, 196, 202, 202, 210, 210, 213, 213, 220, 220, 224, 224, 227, 227, 232, 232, 234, 234, 238, 238, 244, 244, 247, 247, 255, 255, 261, 261, 266, 266, 268, 268, 269, 269, 275, 275, 279, 279, 280, 280, 289, 289, 295, 295, 297, 297, 305, 305, 310, 310, 316, 316, 320, 320, 327, 327, 328, 328, 331, 331, 331, 331, 337, 337, 340, 340, 342, 342, 348, 348, 355, 355, 358, 358, 363, 363, 366, 366, 374, 374, 375, 375, 377, 377, 383, 383, 389, 389, 397, 397, 402, 402, 415, 415, 420, 420, 430, 430, 433, 433, 455, 455, 466, 466, 472, 472, 474, 474, 479, 479, 488, 488, 494, 494, 496, 496, 500, 500, 500, 500, 503, 503, 505, 505, 517, 517, 521, 521, 529, 529, 540, 540, 590, 590, 596, 596, 603, 603, 608, 608, 613, 613, 614, 614, 625, 625, 627, 627, 642, 642, 645, 645, 653, 653, 671, 671, 689, 689, 700, 700, 703, 703, 708, 708, 710, 710, 722, 722, 735, 735, 736, 736, 744, 744, 757, 757, 758, 758, 764, 764], "H": [77, 77, 77, 77, 77, 77, 79, 79, 79, 79, 79, 79, 101, 101, 101, 101, 102, 102, 102, 102, 102, 102, 116, 116, 116, 116, 122, 122, 122, 122, 122, 122, 136, 136, 136, 136, 136, 136, 139, 139, 141, 141, 141, 141, 141, 141, 153, 153, 170, 170, 170, 170, 179, 179, 179, 179, 179, 179, 183, 183, 183, 183, 183, 183, 195, 195, 223, 223, 223, 223, 223, 223, 223, 223, 233, 233, 233, 233, 233, 233, 251, 251, 251, 251, 262, 262, 262, 262, 262, 262, 269, 269, 277, 277, 277, 277, 277, 277, 289, 289, 289, 289, 289, 289, 307, 307, 307, 307, 307, 307, 316, 316, 316, 316, 337, 337, 337, 337, 337, 337, 337, 337, 337, 337, 342, 342, 342, 342, 342, 342, 356, 356, 361, 361, 361, 361, 361, 361, 366, 366, 366, 366, 366, 366, 382, 382, 393, 393, 393, 393, 397, 397, 397, 397, 397, 397, 458, 458, 458, 458, 458, 458, 469, 469, 469, 469, 469, 469, 486, 486, 486, 486, 486, 486, 490, 490, 490, 490, 503, 503, 503, 503, 503, 503, 521, 521, 531, 531, 531, 531, 531, 531, 588, 588, 588, 588, 605, 605, 605, 605, 624, 624, 624, 624, 624, 624, 629, 629, 629, 629, 629, 629, 676, 676, 676, 676, 676, 676, 694, 694, 712, 712, 712, 712, 712, 712, 733, 733, 733, 733, 733, 733, 737, 737, 759, 759, 759, 759, 759, 759]}, "dispersion_cm-1": {"(ζ, 0, 0)": {"ζ = 0": [0, 0, 0, 81, 81, 81, 89, 89, 89, 93, 93, 93, 96, 96, 96, 99, 99, 99, 103, 103, 107, 108, 108, 111, 111, 112, 112, 116, 119, 119, 119, 136, 136, 136, "…", 740, 755, 758, 761, 763, 763, 763], "ζ = 1/2*": [45, 45, 78, 79, 81, 81, 81, 83, 83, 88, 89, 93, 93, 96, 96, 98, 99, 99, 103, 105, 106, 106, "…", 756, 757, 761, 761, 761, 762], "ζ = 1": [77, 77, 77, 77, 77, 77, 79, 79, 79, 79, 79, 79, 101, 101, 101, 101, 102, 102, 102, 102, 102, 102, 116, 116, 116, 116, 122, 122, 122, 122, 122, 122, 136, 136, 136, 136, 136, 136, 139, 139, 141, 141, 141, 141, 141, 141, 153, 153, 170, 170, 170, 170, 179, 179, 179, 179, 179, 179, 183, 183, 183, 183, 183, 183, 195, 195, "…", 694, 694, 712, 712, 712, 712, 712, 712, 733, 733, 733, 733, 733, 733, 737, 737, 759, 759, 759, 759, 759, 759]}, "(ζ, ζ, 0)": {"ζ = 0": [0, 0, 0, 81, 81, 81, 89, 89, 89, 93, 93, 93, 96, 96, 96, 99, 99, 99, 103, 103, 107, 108, 108, 111, 111, 112, 112, 116, 119, 119, 119, 136, 136, 136, "…", 740, 755, 758, 761, 763, 763, 763], "ζ = 1/4*": [31, 33, 59, 78, 78, 82, 85, 86, 89, 90, 92, 95, 95, 95, 96, 98, "…", 757, 761, 761, 763, 764], "ζ = 1/2": [59, 59, 62, 62, 83, 83, 85, 85, 92, 92, 94, 94, 94, 94, 97, 97, 102, 102, 106, 106, 106, 106, 112, 112, 113, 113, 120, 120, 124, 124, "…", 736, 736, 744, 744, 757, 757, 758, 758, 764, 764]}, "(ζ, ζ, ζ)": {"ζ = 0": [0, 0, 0, 81, 81, 81, 89, 89, 89, 93, 93, 93, 96, 96, 96, 99, 99, 99, 103, 103, 107, 108, 108, 111, 111, 112, 112, 116, 119, 119, 119, 136, 136, 136, "…", 740, 755, 758, 761, 763, 763, 763], "ζ = 1/2*": [69, 69, 69, 69, 75, 75, 75, 75, 95, 95, 95, 95, 95, 95, 95, 95, 104, 104, 104, 104, 113, 113, 113, 113, 115, 115, 115, 115, 124, 124, 124, 124, 134, 134, 134, 134, 136, 136, 136, 136, 139, 139, 139, 139, 150, 150, 150, 150, 160, 160, 160, 160, 164, 164, 164, 164, 184, 184, 184, 184, 204, 204, 204, 204, "…", 704, 704, 704, 704, 715, 715, 715, 715, 733, 733, 733, 733, 751, 751, 751, 751, 762, 762, 762, 762], "ζ = 1": [77, 77, 77, 77, 77, 77, 79, 79, 79, 79, 79, 79, 101, 101, 101, 101, 102, 102, 102, 102, 102, 102, 116, 116, 116, 116, 122, 122, 122, 122, 122, 122, 136, 136, 136, 136, 136, 136, 139, 139, 141, 141, 141, 141, 141, 141, 153, 153, 170, 170, 170, 170, 179, 179, 179, 179, 179, 179, 183, 183, 183, 183, 183, 183, 195, 195, "…", 694, 694, 712, 712, 712, 712, 712, 712, 733, 733, 733, 733, 733, 733, 737, 737, 759, 759, 759, 759, 759, 759]}}, "density_of_states": {"bin_width_cm-1": 40, "percent_of_modes": [0, 2, 10, 8, 6, 7, 8, 7, 8, 7, 4, 4, 7, 2, 2, 5, 3, 4, 5, 1]}, "mean_frequency_cm-1": 361, "mean_frequency_by_element_cm-1": {"Lu": 127, "Ga": 253, "O": 465}, "debye_temperature_of_the_mean_frequency_K": 693, "widest_gap_cm-1": 24, "branch_groups": [{"branches": 192, "range_cm-1": [0, 564], "kinetic_energy_percent": {"O": 52, "Ga": 29, "Lu": 19}}, {"branches": 48, "range_cm-1": [588, 764], "kinetic_energy_percent": {"O": 91}}], "zero_point_energy_meV_per_atom": 67.2, "vibrational_free_energy_meV_per_atom": {"50 K": 67, "100 K": 66, "200 K": 57, "298 K": 41, "600 K": -45, "1000 K": -213}, "vibrational_entropy_J_per_K_mol_atoms": {"50 K": 1.2, "100 K": 4.6, "200 K": 12.4, "298 K": 19.2, "600 K": 34.1, "1000 K": 46.2}, "isochoric_heat_capacity_J_per_K_mol_atoms": {"50 K": 2.8, "100 K": 7.7, "200 K": 15.0, "298 K": 19.0, "600 K": 23.1, "1000 K": 24.2}, "isochoric_specific_heat_at_298_K_J_per_g_K": 0.356, "mean_on_site_force_constant_N_per_m": {"Lu": 208, "Ga": 345, "O": 230}, "rms_displacement_along_one_axis_at_298_K_Å": {"Lu": 0.063, "Ga": 0.061, "O": 0.071}, "rms_displacement_along_one_axis_at_0_K_Å": {"Lu": 0.03, "Ga": 0.035, "O": 0.052}}, "structure": {"cell": {"a": 12.172}, "sites": [["Lu", "24c", 0.125, 0, 0.25], ["Ga", "16a", 0, 0, 0], ["Ga", "24d", 0.375, 0, 0.25], ["O", "96h", 0.0266, 0.0569, 0.6505]], "relaxed_in": "r²SCAN", "starting_structure": "a calculated one from the Materials Project"}, "ground_state": {"method": "r²SCAN", "program": "dft", "energy_above_hull_meV_per_atom": 0, "magnetic_order": "none"}, "notes_on_the_results": {"notes": ["The optical frequencies at Γ are without the shift of the longitudinal modes, which takes none above the highest.", "The zone's boundary is listed only where a wave doubles the cell. The softest mode there has 59% of its kinetic energy on Lu, 27% on Ga and 14% on O, and moves the atoms mostly across the wavevector. Lu moves furthest."]}, "run_times": {"this_property": ["r²SCAN single point (80 atoms, 16 k-points): 71 s on 4 vCPUs (AMD EPYC).", "r²SCAN single point, 18 runs: from 44 s (80 atoms, 16 k-points) to 2.0 min (160 atoms, 2×2×2 k-mesh) on 16 vCPUs (AMD EPYC), summing to 20 min.", "r²SCAN single point, 31 runs (160 atoms, 8 k-points): 83 s to 2.6 min each on 16 vCPUs (AMD EPYC), summing to 52 min.", "r²SCAN DFPT permittivity and Born charges with their ground state (80 atoms, 3×3×3 k-mesh, further k-points of its own for the field's response): 3.5 min on 16 vCPUs (Intel Xeon).", "phonopy, phonon spectrum and thermal properties from given force constants (80 atoms): 14 s on 4 vCPUs (AMD EPYC).", "phonopy, phonon density of states from given force constants (80 atoms): 6 s on 4 vCPUs (AMD EPYC).", "phonopy, phonon dispersion from given force constants (80 atoms): 4 s on 4 vCPUs (AMD EPYC).", "Together these used 20 vCPU-hours."]}}